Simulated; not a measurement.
{"formula": "Mg3Pd4", "space_group": "R-3", "property": "relaxed structure and formation energy", "method": {"name": "r²SCAN", "program": "dft", "known_error": "On alloys and other crystals with few anions or none in our tests, it missed measured formation enthalpies by 0.05 eV per atom and volumes by 1.5% on average. Its competing phases and elements may have used any of our builds. Put on one zero, their energies agreed within 0.13 meV per atom in nine of ten, but about one magnetic run in fifty ended in another state."}, "notes": ["A learned potential took the relaxation's first steps, and DFT finished it. No distortion of lower symmetry was looked for, except any that an order of spins or orbitals brings, so the crystal may be unstable against one.", "The hull is built from a list of measured and predicted phases of these elements, in the same method. Most of those were relaxed by a learned potential and then loosely by DFT, which in a few left the potential's cell as it was.", "In our tests the cohesive energies of 22 transition metals missed by 0.4 eV per atom on average, and a compound carries its elements' errors in proportion.", "The states at the Fermi level are averaged over about 0.1 eV.", "A label such as Pd1 counts that element's sites, in the structure's order.", "The formation energy is relative to hcp Mg and fcc Pd (ferromagnetic in r²SCAN, unlike the real metal; the moments lower that metal by about 10 meV per Pd atom).", "Our list of phases has no other structure of this formula, so none was compared."], "structure": {"cell": {"a": 11.734, "c": 5.453}, "sites": [["Mg", "18f", 0.0461, 0.2314, 0.1792], ["Pd", "3a", 0, 0, 0], ["Pd", "3b", 0, 0, 0.5], ["Pd", "18f", 0.0486, 0.2442, 0.6718]], "relaxed_in": "r²SCAN", "before_relaxation": {"source": "a calculated one from the Alexandria database", "space_group": "R-3", "cell": {"a": 11.854, "c": 5.498}, "sites": [["Mg", "18f", 0.0462, 0.2309, 0.1805], ["Pd", "3a", 0, 0, 0], ["Pd", "3b", 0, 0, 0.5], ["Pd", "18f", 0.0487, 0.2448, 0.6732]]}}, "values": {"formation_energy_eV_per_atom": -0.663, "energy_above_hull_meV_per_atom": 8, "cohesive_energy_eV_per_atom": 3.74, "band_gap_eV": 0.0, "states_at_fermi_level_per_eV_per_atom": 0.38, "unenhanced_sommerfeld_coefficient_mJ_per_K2_per_mol_of_atoms": 0.88, "density_g_per_cm3": 7.64, "volume_Å3_per_atom": 15.48, "magnetic_order": "none", "dimensions_of_bonding": 3, "is_polar": false, "nearest_neighbours_Å": {"Mg–Pd": 2.67, "Pd–Pd": 2.73}, "neighbours": {"Mg": "9 Pd at 2.67 to 3.04 Å and 5 Mg (1 at 3.13, 2 at 3.16 and 2 at 3.23 Å)", "Pd1": "6 Mg at 2.67 Å and 8 Pd (2 at 2.73 and 6 at 3.18 Å)", "Pd2": "8 Pd (2 at 2.73 and 6 at 2.79 Å) and 6 Mg at 3.04 Å", "Pd3": "7 Mg at 2.69 to 2.77 Å and 7 Pd at 2.79 to 3.23 Å"}, "lowest_mixture_of_other_formulas": [{"formula": "Mg2Pd3", "space_group": "C2/m", "share_of_atoms": 0.714, "formation_energy_eV_per_atom": -0.652, "structure_is_by_analogy": true}, {"formula": "MgPd", "space_group": "Pm-3m", "share_of_atoms": 0.286, "formation_energy_eV_per_atom": -0.717, "structure_is_from": "the Materials Project"}], "energy_above_that_mixture_meV_per_atom": 8}, "notes_on_the_results": {"notes": ["The relaxed crystal is itself among the listed phases, one from Alexandria.", "No lower state came from starting with parallel spins."]}, "run_times": {"relaxation_and_ground_state": ["The learned potential PET-MAD, first guess at the structure, which DFT may not use (14 atoms): 13 s on 4 vCPUs (AMD EPYC).", "r²SCAN single point, 2 runs (14 atoms): 12 s (175 k-points, light settings) and 14 s (54 k-points, spin-polarised) on 4 vCPUs (AMD EPYC).", "r²SCAN single point, 3 runs (14 atoms): from 7 s (175 k-points, spin-polarised, light settings) to 11 s (490 k-points) on 16 vCPUs (AMD EPYC), summing to 26 s.", "r²SCAN relaxation, 2 runs (14 atoms, 4 steps): 10 s (175 k-points) and 21 s (490 k-points) on 16 vCPUs (AMD EPYC).", "r²SCAN single point with band energies (14 atoms, 250 k-points, bands at 192 k-points): 19 s on 16 vCPUs (AMD EPYC).", "Together these used 23 vCPU-minutes."]}}